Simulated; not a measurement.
{"formula": "NdNi2Ge2", "space_group": "I4/mmm", "property": "optical response and colour of a metal", "method": {"name": "r²SCAN", "program": "our DFT code", "known_error": "In our tests on 21 metals, its reflectance near 633 nm missed the measured one by 4 percentage points in the median, but by 19 to 28 in copper, TiN and AuAl₂, and in an earlier test by 38 in VN."}, "notes": ["The spectrum is that of independent particles, without local fields or spin–orbit coupling. The free electrons' damping isn't calculated, but taken as 0.1 eV. The transitions between bands are smeared by 0.1 eV, and their lifetimes, which would smooth peaks and dips, are left out.", "A reflectance is a flat surface's at normal incidence, and the colour is that of its mirror reflection in daylight. They and ε are means over polarisations. The film is free-standing and has that mean ε, and the sunlight is AM1.5G. The sphere is far smaller than the wavelength, and a value for a range is a mean over photon energy.", "The 4f electrons of Nd are held in the core, so every transition from or to them is missing.", "The lowest plasmon is taken as the first energy at which ε₁ rises through zero with an ε₂ under 2, or under 5 if that zero is sharp. The strongest peak of energy loss can lie far higher. Over 8 eV ε₁ often grazes zero, so the plasmon can be many eV wide, and another zero could have counted. Its energy hasn't been tested against measurement.", "The remaining notes are on the crystal's structure and ground state.", "Nd is calculated as trivalent, with its 4f electrons held in the core, so their moment and levels are left out. Its PAW file is pslibrary's, regenerated with an added f projector that was set by agreement with VASP."], "structure": {"cell": {"a": 4.118, "c": 9.827}, "sites": [["Nd", "2a", 0, 0, 0], ["Ni", "4d", 0, 0.5, 0.25], ["Ge", "4e", 0, 0, 0.3669]], "relaxed_in": "r²SCAN", "starting_structure": "a calculated one from the Materials Project"}, "values": {"unscreened_plasma_energy_of_free_electrons_eV": 4.81, "least_unscreened_plasma_energy_over_polarisations_eV": 4.38, "polarisation_of_plasmon_and_onset": "along c", "lowest_plasmon_eV": 15.72, "interband_onset_eV": null, "reflectance_percent": {"450 nm": 40, "550 nm": 37, "633 nm": 37, "650 nm": 39}, "permittivity_at_633_nm": {"ε1": 1.6, "ε2": 9.3}, "interband_ε2": {"0.5 eV": 56, "0.75 eV": 28, "1 eV": 15, "1.25 eV": 11, "1.5 eV": 11, "2 eV": 9.0, "3 eV": 9.5, "5 eV": 10}, "colour_CIELAB": {"L*": 68, "a*": 0, "b*": -3, "C*": 3}, "sunlight_absorbed_by_an_opaque_piece_percent": 47, "daylight_through_a_10_nm_film_percent": 40, "width_of_hyperbolic_range_eV": 0.0, "absorption_of_a_small_sphere_in_water_um2_per_um3": {"400 to 700 nm": 18, "700 to 1350 nm": 9.8}, "mean_interband_ε2_from_800_to_2500_nm": 21}, "ground_state": {"method": "r²SCAN", "program": "our DFT code", "energy_above_hull_meV_per_atom": 0, "magnetic_order_without_4f_moments": "none"}, "notes_on_the_results": {"notes": ["The free electrons' plasma energy is 4.81 eV (4.4 across c and 5.6 along c). The plasmon is given for light polarised along c, where the crystal conducts best. That polarisation's ε₁ first rises through zero at 1.86 eV, but with an ε₂ of 5.9 that is too damped to count as a plasmon. The lowest zero that is sharp, or has little loss, is the plasmon at 15.72 eV.", "Up to 8 eV, the mean ε₂ of the transitions between bands has local peaks of 11 at 2.6 eV and 12 at 5.3 eV. For light polarised along c, the ε₂ of the transitions between bands is already over 1 at 0.3 eV, the lowest energy that is looked at, so no onset is given. A clear window, in which it stays under 1 just above the plasmon, is looked for only where the plasmon lies under 5 eV.", "At 633 nm, depending on the polarisation, it reflects 40% across c and 32% along c, a contrast of 9 points by the unrounded values.", "Between 0.5 and 5 eV, a small sphere of it in water absorbs with its most prominent peak at 1.76 eV, where its cross-section for each volume is 20 μm² per μm³ and ε is −2.7 + 5.6i for the polarisation that absorbs most. By 5 eV that cross-section has risen further, to 42. The sphere's plasmon needs ε₁ near −3.5 and a small ε₂.", "From 1.61 eV to 1.86 eV, ε₁ is negative for one polarisation and positive for another, and that is the widest of several such stretches. But to count as hyperbolic it has to be larger in size than ε₂ in both, and no such range is 0.05 eV wide. Within that stretch it comes nearest at 1.85 eV, where ε is 0.53 + 12i across c and −0.31 + 5.9i along c."]}, "run_times": {"this_property": ["Our DFT code, r²SCAN single point with independent-particle optics (5 atoms, 864 k-points, 41 empty bands): 12 min on 4 vCPUs (Intel Xeon)."]}}